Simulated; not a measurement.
{"formula": "ScNbP", "space_group": "Pnma", "property": "relaxed structure and formation energy", "method": {"name": "r²SCAN", "program": "dft", "known_error": "On compounds other than oxides and halides in our tests, it missed measured formation enthalpies by 0.06 eV per atom and volumes by 1.6% on average. Its competing phases and elements may have used any of our builds. Put on one zero, their energies agreed within 0.13 meV per atom in nine of ten, but about one magnetic run in fifty ended in another state."}, "notes": ["A learned potential took the relaxation's first steps, and DFT finished it. No distortion of lower symmetry was looked for, except any that an order of spins or orbitals brings, so the crystal may be unstable against one.", "The hull is built from a list of measured and predicted phases of these elements, in the same method. Most of those were relaxed by a learned potential and then loosely by DFT, which in a few left the potential's cell as it was.", "In our tests the cohesive energies of 22 transition metals missed by 0.4 eV per atom on average, and a compound carries its elements' errors in proportion.", "The states at the Fermi level are averaged over about 0.1 eV.", "Our list of phases has no other structure of this formula, so none was compared."], "structure": {"cell": {"a": 6.919, "b": 3.58, "c": 8.282}, "sites": [["Sc", "4c", 0.0391, 0.25, 0.1642], ["Nb", "4c", 0.1331, 0.25, 0.5565], ["P", "4c", 0.258, 0.25, 0.8575]], "relaxed_in": "r²SCAN", "before_relaxation": {"source": "a calculated one from the Open Quantum Materials Database", "space_group": "Pnma", "cell": {"a": 6.924, "b": 3.585, "c": 8.29}, "sites": [["Sc", "4c", 0.0382, 0.25, 0.1648], ["Nb", "4c", 0.1341, 0.25, 0.5572], ["P", "4c", 0.2577, 0.25, 0.858]]}}, "values": {"formation_energy_eV_per_atom": -1.161, "energy_above_hull_meV_per_atom": 0, "cohesive_energy_eV_per_atom": 5.78, "band_gap_eV": 0.0, "states_at_fermi_level_per_eV_per_atom": 0.42, "unenhanced_sommerfeld_coefficient_mJ_per_K2_per_mol_of_atoms": 1.0, "density_g_per_cm3": 5.47, "volume_Å3_per_atom": 17.1, "magnetic_order": "none", "dimensions_of_bonding": 3, "is_polar": false, "nearest_neighbours_Å": {"Nb–P": 2.55, "Sc–P": 2.73}, "neighbours": {"Sc": "5 P (2 at 2.73, 2 at 2.78 and 1 at 2.96 Å), 6 Nb at 3.02 to 3.35 Å and 4 Sc (2 at 3.30 and 2 at 3.58 Å)", "Nb": "4 P (2 at 2.55, 1 at 2.64 and 1 at 2.69 Å), 2 Nb at 2.73 Å and 6 Sc at 3.02 to 3.35 Å", "P": "4 Nb (2 at 2.55, 1 at 2.64 and 1 at 2.69 Å) and 5 Sc (2 at 2.73, 2 at 2.78 and 1 at 2.96 Å)"}, "lowest_mixture_of_other_formulas": [{"formula": "ScP", "space_group": "Fm-3m", "share_of_atoms": 0.667, "formation_energy_eV_per_atom": -1.693, "structure_is_from": "the Materials Project"}, {"formula": "Nb", "share_of_atoms": 0.333}], "energy_above_that_mixture_meV_per_atom": -33}, "notes_on_the_results": {"notes": ["Through its 5 P, Sc shares edges with 6 Sc and 6 Nb, and corners with 8 Sc (Sc–P–Sc 139 to 140°) and 8 Nb. Through its 4 P, Nb shares edges with 6 Sc and 2 Nb, and corners with 8 Sc and 8 Nb (Nb–P–Nb 89 to 135°).", "The formation energy is relative to hcp Sc (ferromagnetic in r²SCAN, unlike the real metal; the moments lower that metal by about 40 meV per Sc atom), bcc Nb and black P (measured enthalpies usually start from red P or else from white P, which lies higher).", "The relaxed crystal is itself among the listed phases, one from OQMD.", "No lower state came from starting with parallel or opposed spins."]}, "run_times": {"relaxation_and_ground_state": ["The learned potential PET-MAD, first guess at the structure, which DFT may not use (12 atoms): 13 s on 4 vCPUs (AMD EPYC).", "r²SCAN single point, 9 runs (12 atoms): from 7 s (168 k-points, light settings) to 32 s (168 k-points, spin-polarised, light settings) on 4 vCPUs, summing to 2.8 min.", "r²SCAN single point, 3 runs (spin-polarised, light settings): from 7 s (12 atoms, 168 k-points) to 23 s (24 atoms, 96 k-points) on 16 vCPUs (AMD EPYC), summing to 47 s.", "r²SCAN relaxation (12 atoms, 192 k-points, 6 steps): 20 s on 4 vCPUs (AMD EPYC).", "r²SCAN single point with band energies (12 atoms, 216 k-points, bands at 210 k-points): 18 s on 16 vCPUs (Intel Xeon).", "Together these used 31 vCPU-minutes."]}}